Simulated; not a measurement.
{"formula": "Ta4NbCr", "space_group": "P4/mmm", "property": "magnetic ground state among collinear orders", "method": {"name": "r²SCAN", "program": "dft", "known_error": "On metals of V to Ni other than oxides and halides in our tests, it told rightly whether a magnet has a net moment or is an antiferromagnet in 82 of 96, made strong magnets' net moments 14% too large on average, and gave moments to 13 of 22 that have no magnetic order. Its competing phases and elements may have used any of our builds. Put on one zero, their energies agreed within 0.13 meV per atom in nine of ten, but about one magnetic run in fifty ended in another state."}, "notes": ["The moments are spins alone, and a site's is that within a sphere whose radius is about 0.4 of its atom's shortest bond.", "A label such as Ta1 counts that element's sites, in the structure's order.", "The values with spin–orbit coupling rest on a further run, with no atom moved and the spins started along c. All the others leave it out.", "Moments that are too large can reverse the polarisation's sign, as they do in iron.", "r²SCAN puts the magnetic metals Cr, Fe and Co too low in energy beside many of their compounds, so one that has been made can seem unstable, most of all where that element is among its competing phases.", "In our tests r²SCAN made most magnetic metals' net moments too large, a few by over half. A weak moment can be several times too large, and even a large one may not be real."], "caution": "Some of these results are doubtful; see the notes after them.", "values": {"magnetic_order": "ferromagnetic", "kind_of_order_is_decided_in_this_method": false, "net_moment_μB_per_formula_unit": 0.71, "magnetisation_T": 0.081, "site_moments_μB": {"Ta1": -0.11, "Cr": 0.92}, "spin_polarisation_at_fermi_level_percent": -18, "with_spin_orbit": {"sizes_of_spin_moments_μB": {"Cr": 0.94}, "net_spin_moment_μB_per_formula_unit": 0.82}, "without_it_on_the_same_k_points": {"sizes_of_spin_moments_μB": {"Cr": 0.94}, "net_spin_moment_μB_per_formula_unit": 0.81}, "list_of_orders": [{"order": "parallel spins", "energy_meV_per_magnetic_atom": 0}, {"order": "spins opposed in none of the Cr–Cr pairs at 3.21 Å, none at 4.54 Å and all at 9.88 Å", "energy_meV_per_magnetic_atom": 2.2}, {"order": "spins opposed in 1/4 of the Cr–Cr pairs at 3.21 Å, half at 4.54 Å and none at 9.88 Å (0.7 μB on Cr)", "energy_meV_per_magnetic_atom": 21}, {"order": "spins opposed in half of the Cr–Cr pairs at 3.21 Å, all at 4.54 Å and none at 9.88 Å (0.6 μB on Cr)", "energy_meV_per_magnetic_atom": 27}]}, "structure": {"cell": {"a": 3.214, "c": 9.865}, "sites": [["Ta", "2g", 0, 0, 0.3488], ["Ta", "2h", 0.5, 0.5, 0.1705], ["Nb", "1a", 0, 0, 0], ["Cr", "1d", 0.5, 0.5, 0.5]], "relaxed_in": "r²SCAN", "starting_structure": "a calculated one from the Alexandria database"}, "ground_state": {"method": "r²SCAN", "program": "dft", "energy_above_hull_meV_per_atom": 61}, "notes_on_the_results": {"notes": ["By their coarse meshes of k-points, the list's energies can be several meV off.", "The polarisation is averaged over about 0.1 eV, and is negative since it favours the minority spin.", "The magnetic order is undecided, since the lowest states are too close to rank with confidence. One of them has opposed spins and no net moment, and the values are for another.", "This is the lowest state found from 13 collinear starts. The list's distances and energies, per Cr, are from rougher runs with fewer k-points, on the structure relaxed from parallel spins. With the two compared states relaxed and with the full k-points, the best other state lies 0.5 meV per Cr higher. The list leaves out further states, from +29 up."]}}